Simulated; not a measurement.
{"formula": "HfFePt2", "space_group": "P4/mmm", "property": "relaxed structure and formation energy", "method": {"name": "r²SCAN", "program": "dft", "known_error": "On magnetic metals in our tests, it missed measured formation enthalpies by 0.08 eV per atom and volumes by 2% on average. Its competing phases and elements may have used any of our builds. Put on one zero, their energies agreed within 0.13 meV per atom in nine of ten, but about one magnetic run in fifty ended in another state."}, "notes": ["A learned potential took the relaxation's first steps, and DFT finished it. No distortion of lower symmetry was looked for, except any that an order of spins or orbitals brings, so the crystal may be unstable against one.", "The values with spin–orbit coupling rest on a further run, with no atom moved and the spins started along c. All the others leave it out.", "The hull is built from a list of measured and predicted phases of these elements, in the same method. Most of those were relaxed by a learned potential and then loosely by DFT, which in a few left the potential's cell as it was.", "In our tests the cohesive energies of 22 transition metals missed by 0.4 eV per atom on average, and a compound carries its elements' errors in proportion.", "The states at the Fermi level are averaged over about 0.1 eV.", "The formation energy is relative to hcp Hf, ferromagnetic bcc Fe and fcc Pt.", "Our list of phases has no other structure of this formula, so none was compared.", "r²SCAN puts the magnetic metals Cr, Fe and Co too low in energy beside many of their compounds, so one that has been made can seem unstable, most of all where that element is among its competing phases. In our tests, the formation energies of CoSb, Co₂P, Zr₂Co, HfCo₂, FeGe, FeSi and Cr₃Si lay about 0.1 to 0.2 eV per atom above measured ones, but those of Pt's alloys with Cr or Fe (CrPt₃, FePt, FePt₃ and Fe₃Pt) lay about as far below.", "r²SCAN can give a metal moments that are too large, or that the real one lacks, and can choose the wrong order."], "values": {"formation_energy_eV_per_atom": -0.809, "energy_above_hull_meV_per_atom": 74, "cohesive_energy_eV_per_atom": 6.41, "band_gap_eV": 0.0, "states_at_fermi_level_per_eV_per_atom": 0.38, "unenhanced_sommerfeld_coefficient_mJ_per_K2_per_mol_of_atoms": 0.89, "density_g_per_cm3": 16.8, "volume_Å3_per_atom": 15.44, "magnetic_order": "ferromagnetic", "kind_of_order_is_decided_in_this_method": true, "net_moment_μB_per_formula_unit": 2.1, "formation_energy_with_spin_orbit_eV_per_atom": -0.799, "band_gap_with_spin_orbit_eV": 0.0, "states_at_fermi_level_with_spin_orbit_per_eV_per_atom": 0.38, "dimensions_of_bonding": 3, "is_polar": false, "nearest_neighbours_Å": {"Fe–Pt": 2.79, "Hf–Pt": 2.79}, "neighbours": {"Hf": "8 Pt at 2.79 Å and 4 Fe at 2.79 Å [cuboctahedron]", "Fe": "8 Pt at 2.79 Å and 4 Hf at 2.79 Å [cuboctahedron]", "Pt": "4 Hf at 2.79 Å, 4 Fe at 2.79 Å and 4 Pt at 2.79 Å [cuboctahedron]"}, "shortest_distances_of_other_pairs_Å": {"Hf–Hf": 3.95, "Fe–Fe": 3.95}, "lowest_mixture_of_other_formulas": [{"formula": "Hf7Pt10", "space_group": "Cmce", "share_of_atoms": 0.386, "formation_energy_eV_per_atom": -1.201, "structure_is_by_analogy": true}, {"formula": "HfPt3", "space_group": "P6_3/mmc", "share_of_atoms": 0.364, "formation_energy_eV_per_atom": -1.15, "structure_is_from": "the Materials Project"}, {"formula": "Fe", "share_of_atoms": 0.25}], "energy_above_that_mixture_meV_per_atom": 74}, "structure": {"cell": {"a": 3.952, "c": 3.952}, "sites": [["Hf", "1a", 0, 0, 0], ["Fe", "1c", 0.5, 0.5, 0], ["Pt", "2e", 0, 0.5, 0.5]], "relaxed_in": "r²SCAN", "before_relaxation": {"source": "a calculated one from the Alexandria database", "space_group": "P4/mmm", "cell": {"a": 3.951, "c": 3.976}, "sites": [["Hf", "1a", 0, 0, 0], ["Fe", "1c", 0.5, 0.5, 0], ["Pt", "2e", 0, 0.5, 0.5]]}}, "run_times": {"relaxation_and_ground_state": ["The learned potential PET-OMat, first guess at the structure, which DFT may not use (4 atoms): 7 s on 4 vCPUs (Intel Xeon).", "r²SCAN single point, 13 runs: from 5 s (4 atoms, 128 k-points, spin-polarised) to 27 s (8 atoms, 810 k-points, spin-polarised) on 4 vCPUs (AMD EPYC), summing to 3.0 min.", "r²SCAN single point, 2 runs (16 atoms, spin-polarised): 17 s (196 k-points, light settings) and 65 s (864 k-points) on 16 vCPUs (AMD EPYC).", "r²SCAN relaxation (4 atoms, 588 k-points, spin-polarised, 6 steps): 28 s on 4 vCPUs (AMD EPYC).", "r²SCAN relaxation, 5 runs (spin-polarised): from 15 s (8 atoms, 294 k-points, 5 steps) to 35 s (16 atoms, 196 k-points, 5 steps) on 16 vCPUs (AMD EPYC), summing to 2.1 min.", "r²SCAN single point with band energies (4 atoms, 3,456 k-points, bands at 307 k-points, spin-polarised): 23 s on 16 vCPUs (AMD EPYC).", "r²SCAN single point with density of states (4 atoms, 2,304 k-points, spin-polarised): 22 s on 4 vCPUs (AMD EPYC).", "r²SCAN+SOC single point with density of states (4 atoms, 2,304 k-points): 32 s on 16 vCPUs (AMD EPYC).", "Together these used 86 vCPU-minutes."]}}